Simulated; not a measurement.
{"fragment": "Hf(HN(CH3)2)(NH2)Cp", "formula": "HfC7H14N2", "abbreviations": {"Cp": "cyclopentadienyl, C5H5"}, "face": "HfN(100)", "about": "Part of a network of reactions for the thermal atomic layer deposition of HfN on itself. The slab was cut from the crystal at rev-vdW-DF2's lattice (a = 4.529 Å), and is 6.9 Å thick, with its lowest 50% of atoms held and Hf and N outermost. In rev-vdW-DF2 it had the lowest surface energy of 6 endings with the film's own formula, of 6 low-index faces that aren't polar, each in its smallest cell. In rev-vdW-DF2's tests of this slab with Cl, CO and an adatom, a finer k-mesh than the energies' moved an energy of adsorption by up to 0.02 eV (1.1%), a wider cell (where the site was the same) by 0.01 eV (0.6%), and more held layers by 0.07 eV (3.0%), where the percentages are of those energies' mean size. Its low work function can bring the program's warning of density in the vacuum, but 7.5 Å more vacuum moved the energies of NH₃, NH₂ and Br by at most 0.001 eV (0.1% of their binding). Vibrations are taken on a rigid slab, so by the reduced mass the stretch of a bond to one of its N, other than H's, can be a quarter or more too low.", "method": "Plane-wave PAW DFT. rev-vdW-DF2 made the structures and vibrations, from starts that learned potentials proposed, and r²SCAN+rVV10, optB88-vdW and RPBE are single points on those structures. optB88-vdW is close kin to rev-vdW-DF2, so their agreement shows little, and RPBE has no dispersion, so it binds large fragments too weakly. A star marks what is adsorbed. Each fragment is alone in its cell on a clean face, where a film that grows is crowded and rough. Energies are electronic, with no zero-point energy unless they say so. The slab is Hf60N60, with its lowest 60 atoms held, in a cell of 1.54 nm² by 25 Å, with a dipole correction. Its k-mesh is 2×2 shifted for structures and 3×3 shifted for energies, which are extrapolated from a Gaussian smearing of 0.2 eV. Each energy had a search for lower electronic states. rev-vdW-DF2's also tested for a magnet, and the other methods have spin only where it found one. Free molecules and solids were relaxed in rev-vdW-DF2 too, in cells and meshes of their own, and each method has one cutoff for them and the slab. Atoms count as bonded within 1.22 times the sum of their covalent radii plus 0.1 Å, and hollows of different stacking aren't told apart. Wavenumbers are with the slab held still, so by the reduced mass the stretch of a bond to one of its atoms is too low, by up to about half where that atom is much the lighter.", "search": "The learned potential PET-MAD relaxed 112 starts, which were made by docking it at random sites. It then tried 96 changes to the lowest. Another learned potential relaxed 144 more starts. DFT relaxed 4 of the proposed structures.", "known_errors": ["Against 9 binding energies of H, O and small molecules on Ru, Rh and Ir, derived from measurements, the mean absolute error was 0.33 eV (29% of the mean size) in rev-vdW-DF2, 0.49 (43%) in r²SCAN+rVV10, 0.33 (29%) in optB88-vdW and 0.29 (25%) in RPBE. In rev-vdW-DF2, all of them were too strong. RPBE's error is mostly that of NH₃ and two alkanes, which it binds too weakly or not at all. In rev-vdW-DF2, 7 differences between them of over 0.2 eV (0.61 on average) were 25% off, and 100% had the right sign. So rev-vdW-DF2 missed our pass mark (0.2 eV and 25%, with differences under 50% off and 85% right in sign). Trends between faces are barely tested. No measured case had a halogen, a precursor or a large ligand, or was on Mo or a compound.", "In all 26 whole reactions that were checked against tabulated enthalpies (of metal halides, carbonyls and RuO₄), all four methods put the way from the gaseous precursor to the film too far uphill, by a mean 1.6 to 1.9 eV a molecule (47% to 57% of the mean size). Their spread doesn't show this error, and how it's shared among the steps is unknown.", "A random 75 early fragments were searched again, about three times as hard and from another seed. In rev-vdW-DF2 that found a state over 0.1 eV lower (3% of a mean formation energy) in 6 of them, by at most 0.8 eV. The larger ones among them had had about 50 to 65 starts on PET-MAD, where later ones have 112."], "first_starts_that_became_something_else_on_PET-MAD": {"HfH(cyclo[CCHCHCHCH])(HN(CH3)2)(NH2)*": 3, "Hf(NH2)(Cp)* + HN(CH3)2*": 1}, "formation_energy_eV": {"reaction": "Hf(solid) + 7 CH4(g) + 2 NH3(g) → Hf(HN(CH3)2)(NH2)(Cp)* + 10 H2(g)", "rev-vdW-DF2": 4.3, "r²SCAN+rVV10": 4.74, "optB88-vdW": 3.99, "RPBE": 7.43, "range": "3.44 eV, 67% of their mean size (0.75 eV without RPBE)", "signs": "agree"}, "in_rev-vdW-DF2": {"bonded": "Hf to 4 Hf and 1 N; C to 1 Hf; H to 1 Hf; N to 1 Hf", "bonds_to_the_slab_Å": {"Hf1–N(s)": [2.16], "Hf1–Hf(s)": [3.08, 3.18, 3.23, 3.4], "C18–Hf(s)": [2.59], "H19–Hf(s)": [2.29], "N22–Hf(s)": [2.29]}, "own_bonds_Å": {"Hf1–N6": 2.52, "C2–N6": 1.48, "N6–C8": 1.48, "Hf1–C12": 2.59, "Hf1–C14": 2.56, "C12–C14": 1.41, "Hf1–C16": 2.43, "C14–C16": 1.42, "Hf1–C18": 2.38, "C16–C18": 1.46, "Hf1–C20": 2.47, "C12–C20": 1.42, "C18–C20": 1.46, "Hf1–N22": 2.22}, "bader_charge_e": -0.04, "bader_charges_e": {"Hf1": 1.54, "C2": 0.3, "N6": -1.0, "C8": 0.29, "C12": -0.11, "C14": -0.14, "C16": -0.2, "C18": -0.37, "C20": -0.18, "N22": -1.32}, "work_function_eV": {"clean": 2.87, "with_it": 2.58}, "d_band_centre_of_the_bonded_atoms_when_clean_eV": 1.44, "largest_move_of_a_slab_atom_Å": 0.12, "wavenumbers_cm-1": "48 61 65 75 97 105 125 137 153 159 185 207 218 237 240 253 316 353 371 428 440 536 574 583 627 661 684 701 769 777 818 854 862 870 934 963 981 999 1024 1037 1049 1081 1094 1169 1204 1228 1279 1345 1380 1395 1399 1403 1414 1426 1440 1448 1453 1495 2886 2888 2919 2978 3001 3017 3038 3115 3127 3139 3146 3243 3330 3407", "poses_and_their_eV_above_it_on_the_structures_mesh": [["Hf to 4 Hf and 1 N; C to 1 Hf; H to 1 Hf; N to 1 Hf", 0.0], ["Hf to 4 Hf and 1 N; C to 1 Hf (×2); N to 1 Hf", 0.06], ["Hf to 4 Hf and 1 N; C to 1 Hf (×2); N to 1 Hf", 0.16]], "structure_Å": "Hf1 0.00 0.00 2.17; C2 -2.46 -0.25 4.63; H3 -3.53 -0.46 4.85; H4 -2.31 0.83 4.58; H5 -1.86 -0.64 5.46; N6 -2.02 -0.90 3.38; H7 -2.67 -0.63 2.62; C8 -2.15 -2.37 3.52; H9 -1.43 -2.73 4.27; H10 -1.93 -2.86 2.57; H11 -3.17 -2.65 3.85; C12 0.85 -1.03 4.40; H13 0.17 -1.41 5.16; C14 1.33 0.30 4.34; H15 1.09 1.10 5.04; C16 2.16 0.43 3.20; H17 2.79 1.28 2.95; C18 2.19 -0.86 2.53; H19 3.10 -1.22 2.00; C20 1.33 -1.76 3.28; H21 1.20 -2.82 3.09; N22 -1.53 1.61 2.22; H23 -1.17 2.57 2.30; H24 -2.39 1.58 2.79; Hf(s) -1.83 1.37 -0.03; Hf(s) 1.34 2.18 -0.07; Hf(s) -1.06 -1.84 -0.07; Hf(s) 2.12 -1.01 -0.06; N(s) 0.14 0.18 0.03"}, "run_times": ["a search for a fragment's poses with the learned potential PET-MAD (144 atoms): 1,981 s on 16 vCPUs (Intel Xeon).", "relaxations with a learned potential, and not DFT (144 atoms): 15 s on one shared H100.", "rev-vdW-DF2 relaxation of a slab, 5 runs (120 to 144 atoms): 125 to 2,031 s each on 16 vCPUs (AMD EPYC, Intel Xeon).", "a run of the DFT code that needed more memory, 3 runs (120 to 144 atoms): 417 to 1,107 s each on 16 vCPUs (Intel Xeon).", "rev-vdW-DF2 single point on a slab, with a search for lower electronic states, 3 runs (120 to 144 atoms): 664 to 1,008 s each on 32 vCPUs (AMD EPYC).", "r²SCAN+rVV10 single point on a slab, with a search for lower electronic states, 2 runs (120 to 144 atoms): 899 to 1,595 s each on 16 vCPUs (Intel Xeon).", "optB88-vdW single point on a slab, with a search for lower electronic states, 2 runs (120 to 144 atoms): 219 to 387 s each on 16 vCPUs (AMD EPYC, Intel Xeon).", "RPBE single point on a slab, with a search for lower electronic states, 2 runs (120 to 144 atoms): 162 to 284 s each on 16 vCPUs (AMD EPYC, Intel Xeon).", "rev-vdW-DF2 single point on a slab, with a search for lower electronic states (120 atoms): 70 s on 16 vCPUs (AMD EPYC).", "rev-vdW-DF2 force constants of an adsorbate by finite differences in the DFT code, 4 runs (144 atoms): 1,675 to 3,072 s each on 16 vCPUs (AMD EPYC, Intel Xeon)."]}